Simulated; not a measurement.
{"formula": "La2IrPtZn4", "space_group": "Amm2", "property": "orbital make-up of the electronic states", "method": {"name": "r²SCAN, with Löwdin's projections of the states", "program": "our DFT code", "known_error": "In our tests on 61 crystals, our DFT code and VASP agreed within 0.05 eV on a centre and 1 point on a share nine times in ten, but another choice of orbitals often changes a share by 10 to 60% of itself, and typically moves a centre by 0.1 eV, or by 0.3 for an early metal's d and 0.7 for a metal's p."}, "notes": ["Our DFT code projects the states on free atoms' orbitals, made orthogonal by Löwdin's method, and our own script averages over energy, so counts and shares are approximate.", "A shell's centre is the mean energy of the middle 80% of its filled states, over all its element's atoms, and its marks are the means around their 10% and 90% points. Its count includes its share of the bonds, so a formally empty shell has one too.", "In our tests against measurement (in arXiv:1505.05245 and arXiv:2007.11150), r²SCAN put the d states of Zn and Cd 1.6 to 3.2 eV too high.", "Energies are from the Fermi level, and states are counted down to −12 eV, or −17 for La 5d and Zn 3d. A shell may have gaps between its marks, so its centre is a mean and needn't be a level. Weight in a distant band can pull a mark far out, and the centre too.", "Densities of states are of both spins, and are converged to about 5%, except beside narrow peaks and in dips. Those at the Fermi level are averaged over about 0.1 eV, so beside a steep edge they take in its tail.", "The d shell of La is wide enough to take in part of the neighbours' states, so its weight in the filled states and at the Fermi level can be too high.", "The f shell of La is empty in the free atom, so its count is mixed in from other states, and its weight in the filled states and at the Fermi level depends much on the projection.", "These states are calculated without spin–orbit coupling, which would split Ir 5d and Pt 5d."], "caution": "Some of these results are doubtful; see the notes after them.", "structure": {"cell": {"a": 7.673, "b": 4.141, "c": 10.077}, "sites": [["La", "2a", 0, 0, 0], ["La", "2b", 0.5, 0, 0.1311], ["Ir", "2a", 0, 0, 0.2764], ["Pt", "2b", 0.5, 0, 0.8497], ["Zn", "4c", 0.1956, 0, 0.7185], ["Zn", "4c", 0.2982, 0, 0.4091]], "relaxed_in": "r²SCAN", "starting_structure": "a calculated one from the Open Quantum Materials Database"}, "values": {"filled_shells": {"La 5d": {"electrons_per_atom": 2.6, "centre_eV": -2.69, "lower_mark_eV": -5.9, "upper_mark_eV": -0.4}, "La 4f": {"electrons_per_atom": 0.2, "centre_eV": -1.83, "lower_mark_eV": -4.5, "upper_mark_eV": -0.2}, "Ir 5d": {"electrons_per_atom": 8.4, "centre_eV": -2.47, "lower_mark_eV": -4.4, "upper_mark_eV": -1.2}, "Pt 5d": {"electrons_per_atom": 9.1, "centre_eV": -3.61, "lower_mark_eV": -5.3, "upper_mark_eV": -2.3}, "Zn 3d": {"electrons_per_atom": 10.0, "centre_eV": -7.24, "lower_mark_eV": -7.5, "upper_mark_eV": -6.9}}, "states_at_the_fermi_level_per_eV_per_atom": 0.45, "mean_states_per_eV_per_atom_in_ranges_from_the_fermi_level": {"−1.5 to 0 eV": 0.46, "−0.3 to 0 eV": 0.47, "0 to 0.3 eV": 0.45, "0 to 1.5 eV": 0.53}, "shares_at_the_fermi_level_percent": {"La 5d": 38, "Ir 5d": 10, "La 4f": 6, "Pt 5d": 4, "Zn 3d": 1, "the rest": 41}, "states_at_the_fermi_level_per_eV_per_atom_of_its_element": {"La 5d": 0.68, "La 4f": 0.11, "Ir 5d": 0.37, "Pt 5d": 0.13, "Zn 3d": 0.009}}, "ground_state": {"method": "r²SCAN", "program": "our DFT code", "energy_above_hull_meV_per_atom": 15, "magnetic_order": "none"}, "notes_on_the_results": {"notes": ["Within 1.5 eV of the Fermi level the density of states, per eV and atom and averaged over about 0.1 eV, is highest (0.79) at +1.30 eV. Within 1.5 eV of the Fermi level it is lowest (0.37) at −1.35 eV.", "The rest of the states lies in shells that aren't named, such as most elements' outer s, or in no orbital, as between the atoms. At the Fermi level it is so large that the named shells are a poor description. Most metals' empty p shells aren't projected on, so their neighbours' counts and shares take in part of that weight."]}, "run_times": {"this_property": ["Our DFT code, r²SCAN single point with density of states (8 atoms, 405 k-points, 2,601-point k-mesh for the density of states): 58 s on 16 vCPUs (AMD EPYC)."]}}